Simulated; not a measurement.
{"formula": "NaYZnCl6", "space_group": "P-31c", "property": "band gap", "method": {"name": "HSE06, without phonons or spin–orbit coupling, but for the values that name the coupling", "program": "dft"}, "structure": {"cell": {"a": 6.517, "c": 12.044}, "sites": [["Na", "2b", 0, 0, 0], ["Y", "2c", "1/3", "2/3", 0.25], ["Zn", "2d", "2/3", "1/3", 0.25], ["Cl", "12i", 0.0204, 0.3643, 0.6308]], "relaxed_in": "r²SCAN+rVV10", "starting_structure": "a calculated one from the Alexandria database"}, "values": {"band_gap_eV": 5.95, "gap_type": "direct", "valence_top_at": "Γ", "conduction_bottom_at": "Γ", "least_direct_gap_eV": 5.95, "band_gap_with_spin_orbit_eV": 5.93}, "ground_state": {"method": "r²SCAN+rVV10", "program": "dft", "energy_above_hull_meV_per_atom": 22, "band_gap_eV": 5.0, "magnetic_order": "none"}, "notes_on_the_results": {"notes": ["The gap with spin–orbit coupling is HSE06's, less the 0.02 eV that the coupling takes from the gap in r²SCAN on this structure."], "on_the_method": {"known_error": "In our tests on ten ionic halides to which it gave 4 to 6 eV, HSE06 was 1.1 to 2.6 eV narrower than the measured band gap."}}, "run_times": {"this_property": ["HSE06 single point with band energies (18 atoms, 18 k-points, bands at 5 k-points): 43 s on 16 vCPUs (Intel Xeon).", "r²SCAN single point, 2 runs (18 atoms): 7 s (32 k-points) and 21 s (108 k-points) on 4 vCPUs (Intel Xeon).", "r²SCAN single point with band energies (18 atoms, 32 k-points, bands at 31 k-points): 4 s on 16 vCPUs (AMD EPYC).", "r²SCAN single point with band energies (18 atoms, 32 k-points, bands at 22 k-points): 26 s on 4 vCPUs (Intel Xeon).", "r²SCAN+SOC single point with band energies (18 atoms, 32 k-points, with a search for the band edges over many further k-points): 21 s on 16 vCPUs (Intel Xeon).", "Together these used 22 vCPU-minutes.", "Of these, the runs added for a study of the band edges with spin–orbit coupling (methods run: r²SCAN, r²SCAN+SOC) used 10 vCPU-minutes.", "A calculation may also rest on runs that weren't added for it."]}}